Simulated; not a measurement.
{"conductor": "WC (WC type)", "space_group": "P-6m2 (187)", "shape": "a free-standing wire along [2-1-10]", "atoms_in_the_bare_cut's_repeat": "W26C26", "nominal_diameter_nm_at_r²SCAN's_lattice": 1.54, "series": ["The wires of WC (WC type) along [2-1-10]"], "about": "The ballistic conductance counts the channels that are open along the current, with the atoms at rest. It's the most that this perfect periodic structure could pass, with ideal contacts, and isn't a resistivity: a real line conducts far less once it's longer than a mean free path, and roughness can scatter its surface's states most.", "method": "Plane-wave PAW DFT in VASP, in r²SCAN, PBEsol and RPBE, at 450 eV, with the datasets C and W_sv, about 11 Å of vacuum and no dipole correction. The structure is r²SCAN's, and in PBEsol and RPBE it's scaled evenly to that method's own bulk volume, without being relaxed again. The self-consistent run, which gives the work function, has a Gaussian smearing of 0.06 eV, and k-points that span 60 Å or more. In its fixed potential we took the bands and their slopes at 81 k-points in r²SCAN, on a mesh that is 3 times as fine near the Fermi level. Our own script then continued each level linearly across its cell of that mesh, found the chemical potential at 300 K, and averaged the number of open channels over the electrons' energies. The bulk's values are calculated likewise, along the same direction. The nominal diameter and cross-section are those of a cylinder that holds the conductor's atoms at the bulk's mean volume for an atom. The excess energy is at 0 K, over as much of the bulk crystal as its atoms make. 1 fΩ m² is 10⁻¹⁵ Ω m², and one quantum is 77.5 µS.", "structure_found_by": "Of the round cuts of about this diameter through the crystal, we took the one that breaks the fewest bonds for its girth and keeps near the formula, by a count of bonds and not by DFT. It keeps r²SCAN's bulk lattice along its axis, in the shortest repeat. PBEsol relaxed all its atoms, both as cut and from a shaken start with no symmetry. The shaken one ended no lower, to within 13 meV, so r²SCAN then relaxed the other. Longer repeats and other packings weren't searched, so it needn't be the lowest form, and a real wire might reconstruct or break up. r²SCAN's relaxation has 0.1 eV of smearing, and k-points that span 40 Å or more. With those it also tried a start with parallel moments and one with mixed signs. The cell is 0.028 eV lower with moments, so it was relaxed again with them, and the other methods start from those. Each method's final run also started from larger moments, whose state is taken, with no further relaxation, if it's over 3 meV lower. Another magnetic order may be lower still.", "tests": "Our sums gave free electrons' exact conductance within 1% in one, two and three dimensions, but they can miscount at a node or a small gap, usually upwards, unless the mesh there is very fine. Several metals' bulk conductances are within about 1% of those that a second code, our DFT code, gave by another method, and CoSi's and CuAl2's within 3%. A finer mesh moved most tested bulks' by at most about 1%. In six wires, of Cu, Ru, Mo, NiAl, CoSi and NbAs, a cutoff of 600 eV, 5 Å more vacuum or denser k-points in the self-consistent run moved r²SCAN's conductance by at most 1.3%, its excess energy by 0.2% and its work function by 0.09 eV (2%). Two other settings matter more. ", "lab_check": "The conductance hasn't been checked against measurements. The work functions missed our check, on 24 clean faces of ten elements, in films of 1.5 nm or more, against Derry, Kern and Worth's recommended values (as arXiv:1902.07811 quotes them). On average r²SCAN's were 0.28 eV (5.9%) off, PBEsol's 0.20 eV (4.2%) and RPBE's 0.41 eV (8.7%), mostly too low, where our mark was 5%. Their changes between faces were 38 to 43% off, against a mark of 35%, though about 89% had the right sign.", "doubts": ["Some of these results are doubtful; see the notes after them."], "results": {"r²SCAN": {"ballistic_conductance_along": {"[2-1-10]": {"in_quanta_of_2e2_over_h": 10.9, "per_area_of_the_cross_section_per_fOhm_m2": 0.454, "the_bulk's_per_fOhm_m2": 0.264, "over_the_bulk's": 1.72, "quanta_with_the_chemical_potential_shifted_by_eV": {"-0.2": 11.8, "-0.1": 11.2, "+0.1": 11.7, "+0.2": 11.9}, "percent_in_the_up_spin": 49, "conductivity_over_the_bulk's_if_all_states_had_one_lifetime": 1.51}}, "density_of_states_at_the_chemical_potential_per_eV_and_atom_of_the_conductor": 0.272, "the_bulk's_density_of_states": 0.135, "work_function_eV": 4.74, "excess_energy_eV_per_atom": 0.734, "excess_energy_per_nominal_surface_J_m2": 4.33, "moments_in_the_atoms'_spheres_muB": {"least": -0.17, "most": 0.28, "sum": 0.37}}, "PBEsol": {"lengths_scaled_by": 0.9952, "ballistic_conductance_along": {"[2-1-10]": {"in_quanta_of_2e2_over_h": 11.7, "per_area_of_the_cross_section_per_fOhm_m2": 0.489, "the_bulk's_per_fOhm_m2": 0.303, "over_the_bulk's": 1.61, "quanta_with_the_chemical_potential_shifted_by_eV": {"-0.2": 12.8, "-0.1": 12.7, "+0.1": 12.6, "+0.2": 14.6}, "conductivity_over_the_bulk's_if_all_states_had_one_lifetime": 1.28}}, "density_of_states_at_the_chemical_potential_per_eV_and_atom_of_the_conductor": 0.36, "the_bulk's_density_of_states": 0.15, "work_function_eV": 4.78, "excess_energy_eV_per_atom": 0.758, "excess_energy_per_nominal_surface_J_m2": 4.51, "moments_in_the_atoms'_spheres_muB": "none"}, "RPBE": {"lengths_scaled_by": 1.0065, "ballistic_conductance_along": {"[2-1-10]": {"in_quanta_of_2e2_over_h": 11.0, "per_area_of_the_cross_section_per_fOhm_m2": 0.452, "the_bulk's_per_fOhm_m2": 0.275, "over_the_bulk's": 1.65, "quanta_with_the_chemical_potential_shifted_by_eV": {"-0.2": 11.8, "-0.1": 11.9, "+0.1": 12.3, "+0.2": 13.8}, "percent_in_the_up_spin": 50, "conductivity_over_the_bulk's_if_all_states_had_one_lifetime": 1.34}}, "density_of_states_at_the_chemical_potential_per_eV_and_atom_of_the_conductor": 0.35, "the_bulk's_density_of_states": 0.151, "work_function_eV": 4.57, "excess_energy_eV_per_atom": 0.653, "excess_energy_per_nominal_surface_J_m2": 3.8, "moments_in_the_atoms'_spheres_muB": {"least": -0.02, "most": 0.09, "sum": 0.17}, "another_state_of_the_spins": {"from": "larger starting moments", "the_cell's_energy_over_the_state_above_eV": 0.001, "moments_muB": {"least": -0.1, "most": 0.1, "sum": 0.1}}}}, "agreement_on_the_conductance_per_area": {"[2-1-10]": {"range_across_methods_as_percent_of_their_mean": 8, "it_is": "above the bulk's in every method"}}, "inside_the_wire": {"about": "In r²SCAN. The shares of the conductance along [2-1-10] weigh each state by its projections on the atoms' spheres, which favour d orbitals.", "a_bond_joins_atoms_of_the_ideal_cut_within_A": 2.64, "percent_of_the_bulk's_bonds_lost": 14, "mean_change_in_a_bond's_length_percent": -1.6, "widest_distance_across_between_nuclei_A": 13.9, "percent_of_atoms_that_lost_a_bond": 40, "percent_of_the_conductance_on_those": 69}, "structure_in_r²SCAN": {"repeat_A": [[2.9164, 0.0, 0.0]], "currents'_directions": {"[2-1-10]": [1.0, 0.0, 0.0]}, "atoms_A": [["W", 0.0, 6.425, 9.716], ["C", 1.458, 4.999, 10.543], ["C", 1.458, 7.851, 10.543], ["W", 1.458, 6.425, 12.215], ["C", 0.0, 5.007, 13.035], ["C", 0.0, 7.843, 13.036], ["W", 0.0, 9.275, 9.708], ["W", 0.0, 3.575, 9.708], ["C", 0.0, 5.019, 8.041], ["C", 0.0, 7.831, 8.042], ["W", 1.458, 9.289, 12.214], ["W", 1.458, 3.561, 12.214], ["W", 1.458, 6.425, 7.201], ["W", 0.0, 6.425, 14.724], ["C", 1.458, 2.169, 10.541], ["C", 1.458, 10.681, 10.541], ["W", 1.458, 9.221, 7.198], ["W", 1.458, 3.629, 7.198], ["C", 0.0, 2.153, 13.069], ["C", 0.0, 10.696, 13.069], ["W", 0.0, 9.249, 14.699], ["W", 0.0, 3.601, 14.699], ["C", 1.458, 5.01, 15.542], ["C", 1.458, 7.84, 15.542], ["C", 0.0, 2.163, 7.998], ["C", 0.0, 10.687, 7.998], ["C", 1.458, 5.023, 5.511], ["C", 1.458, 7.826, 5.512], ["W", 0.0, 12.137, 9.627], ["W", 0.0, 0.714, 9.627], ["W", 1.458, 12.196, 12.225], ["W", 1.458, 0.654, 12.225], ["W", 0.0, 6.426, 4.752], ["C", 1.458, 2.193, 15.59], ["C", 1.458, 10.657, 15.588], ["W", 1.458, 6.425, 17.261], ["W", 1.458, 11.947, 7.022], ["W", 1.458, 0.903, 7.021], ["W", 0.0, 9.284, 4.774], ["W", 0.0, 3.566, 4.774], ["C", 1.458, 2.284, 5.537], ["C", 1.458, 10.566, 5.538], ["W", 0.0, 11.995, 14.795], ["W", 0.0, 0.855, 14.794], ["C", 1.458, -0.397, 10.464], ["C", 1.458, 13.247, 10.463], ["W", 1.458, 9.171, 17.146], ["W", 1.458, 3.68, 17.146], ["C", 0.0, -0.374, 13.278], ["C", 0.0, 13.222, 13.277], ["C", 0.0, 4.925, 17.849], ["C", 0.0, 7.925, 17.849]], "their_moments_muB": [0.0, 0.0, 0.0, 0.0, 0.0, 0.0, 0.0, 0.0, 0.0, 0.0, 0.0, -0.01, 0.0, 0.01, 0.0, 0.0, 0.0, 0.01, 0.0, 0.0, 0.01, 0.01, 0.0, 0.0, 0.0, 0.0, 0.0, 0.0, -0.01, 0.03, 0.04, 0.05, 0.0, 0.01, 0.02, -0.04, 0.12, -0.11, 0.13, -0.14, 0.01, -0.01, 0.28, 0.27, 0.01, 0.01, -0.13, -0.14, -0.01, -0.01, 0.02, 0.02]}, "notes_on_the_results": {"doubts": ["It has moments in r²SCAN, unlike the bulk in these runs. r²SCAN tends to overestimate a metal's moments, so they may be too large or spurious.", "The methods differ by over half on the largest moment, which is part of their spread.", "Its moments gain only 28 meV, on few k-points, and weren't checked on denser ones, which removed some such gains in other wires.", "In RPBE two starts ended in different states of the spins. "]}, "run_times": ["r²SCAN relaxation of a bulk crystal, in VASP, 2 runs (2 atoms): 16 to 41 s each on 16 vCPUs (AMD EPYC, Intel Xeon).", "r²SCAN bands of a bulk crystal, in VASP (2 atoms): 1,062 s on 16 vCPUs (AMD EPYC).", "PBEsol relaxation of a bulk crystal, in VASP, 2 runs (2 atoms): 11 to 50 s each on 16 vCPUs (AMD EPYC, Intel Xeon).", "PBEsol bands of a bulk crystal, in VASP (2 atoms): 257 s on 16 vCPUs (AMD EPYC).", "RPBE relaxation of a bulk crystal, in VASP, 2 runs (2 atoms): 10 to 38 s each on 16 vCPUs (AMD EPYC, Intel Xeon).", "RPBE bands of a bulk crystal, in VASP (2 atoms): 310 s on 16 vCPUs (AMD EPYC).", "PBEsol relaxation of a wire, in VASP, 2 runs (52 atoms): 2,321 to 3,165 s each on 32 vCPUs (AMD EPYC, Intel Xeon).", "r²SCAN relaxation of a wire, in VASP, 2 runs (52 atoms): 2,806 to 6,041 s each on 32 vCPUs (AMD EPYC, Intel Xeon).", "r²SCAN single point of a wire, in VASP, 3 runs (52 atoms): 2,854 to 6,346 s each on 32 vCPUs (AMD EPYC, Intel Xeon).", "r²SCAN bands of a wire, in VASP (52 atoms): 14,069 s on 32 vCPUs (AMD EPYC).", "r²SCAN single point of a bulk crystal, in VASP (2 atoms): 106 s on 16 vCPUs (AMD EPYC).", "PBEsol bands of a wire, in VASP (52 atoms): 9,431 s on 32 vCPUs (AMD EPYC).", "PBEsol single point of a wire, in VASP (52 atoms): 2,118 s on 32 vCPUs (Intel Xeon).", "PBEsol single point of a bulk crystal, in VASP (2 atoms): 32 s on 16 vCPUs (AMD EPYC).", "RPBE bands of a wire, in VASP (52 atoms): 10,556 s on 32 vCPUs (AMD EPYC).", "RPBE single point of a wire, in VASP (52 atoms): 1,941 s on 32 vCPUs (AMD EPYC).", "RPBE single point of a bulk crystal, in VASP (2 atoms): 48 s on 16 vCPUs (AMD EPYC)."]}